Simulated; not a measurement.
{"formula": "Ti3Ir2Cu", "space_group": "Cmmm", "property": "relaxed structure and formation energy", "method": {"name": "r²SCAN", "program": "dft", "known_error": "On alloys and other crystals with few anions or none in our tests, it missed measured formation enthalpies by 0.05 eV per atom and volumes by 1.5% on average. Its competing phases and elements may have used any of our builds. Put on one zero, their energies agreed within 0.13 meV per atom in nine of ten, but about one magnetic run in fifty ended in another state."}, "notes": ["The values with spin–orbit coupling rest on a further run, with no atom moved. All the others leave it out.", "The hull is built from a list of measured and predicted phases of these elements, in the same method. Most of those were relaxed by a learned potential and then loosely by DFT, which in a few left the potential's cell as it was.", "In our tests the cohesive energies of 22 transition metals missed by 0.4 eV per atom on average, and a compound carries its elements' errors in proportion.", "The states at the Fermi level are averaged over about 0.1 eV.", "A label such as Ti1 counts that element's sites, in the structure's order.", "The formation energy is relative to ω-Ti (lower in r²SCAN than its usual form), fcc Ir and fcc Cu.", "Our list of phases has no other structure of this formula, so none was compared."], "caution": "Some of these results are doubtful; see the notes after them.", "structure": {"cell": {"a": 4.435, "b": 13.303, "c": 2.973}, "sites": [["Ti", "2a", 0, 0, 0], ["Ti", "4i", 0, 0.3376, 0], ["Ir", "4j", 0, 0.1691, 0.5], ["Cu", "2c", 0.5, 0, 0.5]], "relaxed_in": "r²SCAN", "before_relaxation": {"source": "a calculated one from the Alexandria database", "space_group": "Cmmm", "cell": {"a": 4.181, "b": 12.65, "c": 3.385}, "sites": [["Ti", "2a", 0, 0, 0], ["Ti", "4i", 0, 0.335, 0], ["Ir", "4j", 0, 0.1646, 0.5], ["Cu", "2c", 0.5, 0, 0.5]]}}, "values": {"formation_energy_eV_per_atom": -0.698, "energy_above_hull_meV_per_atom": 12, "cohesive_energy_eV_per_atom": 6.06, "band_gap_eV": 0.0, "states_at_fermi_level_per_eV_per_atom": 0.47, "unenhanced_sommerfeld_coefficient_mJ_per_K2_per_mol_of_atoms": 1.12, "density_g_per_cm3": 11.2, "volume_Å3_per_atom": 14.62, "magnetic_order": "none", "formation_energy_with_spin_orbit_eV_per_atom": -0.696, "band_gap_with_spin_orbit_eV": 0.0, "states_at_fermi_level_with_spin_orbit_per_eV_per_atom": 0.49, "dimensions_of_bonding": 3, "is_polar": false, "nearest_neighbours_Å": {"Ti–Cu": 2.62, "Ti–Ir": 2.67}, "neighbours": {"Ti1": "4 Cu at 2.67 Å, 4 Ir at 2.70 Å and 6 Ti (2 at 2.97 and 4 at 3.10 Å)", "Ti2": "2 Cu at 2.62 Å, 6 Ir (4 at 2.67 and 2 at 2.69 Å) and 6 Ti (2 at 2.97, 2 at 3.10 and 2 at 3.22 Å)", "Ir": "8 Ti (4 at 2.67, 2 at 2.69 and 2 at 2.70 Å) and 4 Ir (2 at 2.97 and 2 at 3.09 Å)", "Cu": "8 Ti (4 at 2.62 and 4 at 2.67 Å) and 2 Cu at 2.97 Å"}, "shortest_distances_of_other_pairs_Å": {"Ir–Cu": 3.16}, "lowest_mixture_of_other_formulas": [{"formula": "TiIr", "space_group": "Cmmm", "share_of_atoms": 0.417, "formation_energy_eV_per_atom": -0.957, "structure_is_from": "OQMD"}, {"formula": "Ti2Ir", "space_group": "I4/mmm", "share_of_atoms": 0.375, "formation_energy_eV_per_atom": -0.781, "structure_is_by_analogy": true}, {"formula": "TiCu4", "space_group": "Pnma", "share_of_atoms": 0.208, "formation_energy_eV_per_atom": -0.091, "structure_is_from": "the Materials Project"}], "energy_above_that_mixture_meV_per_atom": 12}, "notes_on_the_results": {"notes": ["DFT reaches this structure both by itself and after a learned potential has taken the relaxation's first steps. No distortion of lower symmetry was looked for, except any that an order of spins or orbitals brings, so the crystal may be unstable against one.", "The crystal's relaxation moved far from the starting structure.", "No lower state came from starting with parallel or opposed spins. The first, coarse run had moments, which died in the relaxation."]}, "run_times": {"relaxation_and_ground_state": ["The learned potential PET-MAD, first guess at the structure, which DFT may not use (6 atoms): 12 s on 4 vCPUs (AMD EPYC).", "r²SCAN single point, 14 runs: from 8 s (6 atoms, 384 k-points, light settings) to 42 s (12 atoms, 180 k-points, spin-polarised, light settings) on 4 vCPUs (AMD EPYC), summing to 4.6 min.", "r²SCAN relaxation, 3 runs (6 atoms): from 12 s (972 k-points, 4 steps) to 18 s (432 k-points, spin-polarised, 7 steps) on 16 vCPUs (AMD EPYC), summing to 46 s.", "r²SCAN relaxation, 2 runs (6 atoms): 10 s (192 k-points, 3 steps) and 19 s (200 k-points, 11 steps) on 4 vCPUs (AMD EPYC).", "r²SCAN single point with band energies (6 atoms, 486 k-points, bands at 375 k-points): 10 s on 16 vCPUs (AMD EPYC).", "r²SCAN single point with density of states (6 atoms, 256 k-points, 2,048-point k-mesh for the density of states): 18 s on 4 vCPUs (AMD EPYC).", "r²SCAN+SOC single point with density of states (6 atoms, 256 k-points, 2,048-point k-mesh for the density of states): 22 s on 16 vCPUs (AMD EPYC).", "Together these used 43 vCPU-minutes."]}}